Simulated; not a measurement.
{"formula": "LiTi2O4", "space_group": "C2/m", "property": "magnetic ordering temperature, exchange couplings and magnons", "method": {"name": "r²SCAN linear response, with a classical Monte Carlo", "program": "The DFT code and UppASD 6.0.2", "known_error": "On insulators it came within a fifth of the measured ordering temperature for 10 of 16 in our first test, but within a quarter for only 3 of 11 in a second, where it gave 0.5 to 5 times the measured one."}, "notes": ["These values belong to the calculated collinear order, which may well not be the real one, and another order would have others.", "The spins are turned slightly, with all the electrons free to relax, and the energy is mapped on E = −Σ J e·e over pairs of unit vectors, so a positive J favours parallel spins.", "The response is on a k-mesh of 120 points, with 292 empty bands and a smearing of 0.05 eV.", "The response leaves out the U with which the crystal was relaxed.", "The model leaves out anisotropy, which can hold a collinear order against a small gain.", "The Curie–Weiss temperature is much rougher than an ordering temperature, and can have the wrong sign where couplings compete.", "A coupling's neighbours are the number of such pairs that an atom of its first site has, on average.", "With the same couplings, quantum spins S would have mean-field and Curie–Weiss temperatures (S + 1)/S times as large as these classical ones.", "An element's sites are numbered as they come in the structure.", "The remaining notes are on the crystal's structure and ground state.", "r²SCAN+U can choose the wrong magnetic order, or give one to a crystal that really has none.", "A U can give moments to a compound with one d electron that really has none, as it does the metal SrVO₃, and VO₂, whose ions really pair."], "caution": "Some of these results are doubtful; see the notes after them.", "values": {"neel_temperature_K": null, "mean_field_temperature_K": 218, "curie_weiss_temperature_K": -164, "model_keeps_the_order": false, "magnon_bandwidth_meV": null, "mean_spins_with_what_they_induce_μB": {"Ti1": 0.52}, "chief_couplings": [{"pair": "Ti1–Ti1", "distance_Å": 3.35, "neighbours": 1, "spins": "parallel", "J_meV": -0.19}, {"pair": "Ti1–Ti1", "distance_Å": 3.35, "neighbours": 1, "spins": "opposed", "J_meV": -0.04}, {"pair": "Ti1–Ti1", "distance_Å": 4.0, "neighbours": 2, "spins": "opposed", "J_meV": -23.3}, {"pair": "Ti1–Ti1", "distance_Å": 4.55, "neighbours": 2, "spins": "half opposed", "J_meV": 1.5}, {"pair": "Ti1–Ti1", "distance_Å": 6.34, "neighbours": 2, "spins": "parallel", "J_meV": -2.7}, {"pair": "Ti1–Ti1", "distance_Å": 6.34, "neighbours": 2, "spins": "opposed", "J_meV": -0.6}, {"pair": "Ti1–Ti1", "distance_Å": 8.01, "neighbours": 2, "spins": "parallel", "J_meV": 4.8}]}, "structure": {"cell": {"a": 12.029, "b": 4.004, "c": 6.531, "beta": 106.14}, "sites": [["Li", "4i", 0.0609, 0, 0.3549], ["Ti", "4i", 0.2877, 0, 0.7138], ["Ti", "4i", 0.3912, 0, 0.2906], ["O", "4i", 0.1118, 0, 0.6736], ["O", "4i", 0.234, 0, 0.3528], ["O", "4i", 0.352, 0, 1.004], ["O", "4i", 0.4423, 0, 0.6419]], "relaxed_in": "r²SCAN+U (U = 1.4 eV on Ti)", "starting_structure": "a calculated one from the Materials Project"}, "ground_state": {"method": "r²SCAN+U", "program": "dft", "energy_above_hull_meV_per_atom": 39, "magnetic_order": "antiferromagnetic"}, "notes_on_the_results": {"notes": ["In this calculation it is an insulator, with a gap of 0.31 eV. That is judged on a k-mesh, between whose points so narrow a gap may close.", "All of one atom's couplings add up to: Ti1 +53.7 meV. In such a sum each counts as positive where it favours this order. The model fades them out between 7 and 14 Å, and each sum is of the faded ones, though the chief couplings are given whole. Pairs that the crystal's symmetry relates have different couplings in this order, which no Heisenberg model on a rigid lattice would give. The couplings are therefore averaged, and then add up to: Ti1 +56.0 meV. In the model, parallel spins lie 49 meV per spin above this order, with the structure held.", "Cooled in UppASD, the model ends in a spiral or canted state, 0.21 meV per spin below this order. That gain is 0.7% of the cooled state's energy. In that state the Ti1–Ti1 pairs at 6.34 Å that are opposed in this order have a mean cosine of 0.00, and the Ti1–Ti1 pairs at 6.34 Å that are parallel in this order have a mean cosine of 0.00. That is for the averaged couplings. With those that were calculated, a small turn lowers this order's energy.", "In a classical Monte Carlo (UppASD) the cooled state orders at 26 K, against 218 K in mean field. Since that state isn't the collinear order that was calculated, only the mean-field figure, which is nearly the same for both, is given as a value. In two directions or three the order has next to no stiffness against a slow twist, since its couplings are weak there, or cancel. The Monte Carlo's figure then rests on what little holds the order together, and on the shape of the sample that was simulated, so it isn't given as a value. Whether and where the real crystal orders would also depend on quantum fluctuations and on the anisotropy, which is left out.", "The remaining notes are on the crystal's structure and ground state.", "Another structure of this formula, one from the Materials Project in space group Imma, lies 39 meV per atom below the crystal."]}, "run_times": {"this_property": ["r²SCAN single point (28 atoms, 64 k-points, spin-polarised, light settings): 15 s on 16 vCPUs (AMD EPYC).", "r²SCAN single point with exchange couplings (28 atoms, 120 k-points, spin-polarised): 29 min on 16 vCPUs (AMD EPYC).", "UppASD, classical Heisenberg Monte Carlo temperature scan with the model's ground state (4 spins and 304 couplings per cell, supercells of some thousands of spins): 21 s on 16 vCPUs (Intel Xeon).", "Together these used 8.0 vCPU-hours."]}}